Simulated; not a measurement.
{"formula": "Na4CuPd3O8", "space_group": "C2/m", "property": "band gap", "method": {"name": "HSE06, without phonons or spin–orbit coupling", "program": "dft", "known_error": "In our tests on nine magnetic oxides of copper, HSE06's gap was always wider than the measured one, by 1.4 eV on average."}, "notes": ["The remaining notes are on the crystal's structure and ground state.", "r²SCAN binds monovalent Cu in oxides too weakly against divalent Cu and the metal, by about 0.1 eV for each Cu atom in our test against measurement. So it makes Cu₂O unstable against CuO and Cu, though the real one is stable.", "r²SCAN can choose the wrong magnetic order, or give one to a crystal that really has none."], "structure": {"cell": {"a": 11.608, "b": 5.972, "c": 6.036, "beta": 118.28}, "sites": [["Na", "2a", 0, 0, 0], ["Na", "2b", 0, 0.5, 0], ["Na", "4f", 0.25, 0.25, 0.5], ["Cu", "2c", 0, 0, 0.5], ["Pd", "2d", 0, 0.5, 0.5], ["Pd", "4e", 0.25, 0.25, 0], ["O", "4i", 0.2187, 0, 0.1887], ["O", "4i", 0.2763, 0, 0.8047], ["O", "8j", 0.0541, 0.2442, 0.7484]], "relaxed_in": "r²SCAN", "starting_structure": "a calculated one from the Alexandria database"}, "values": {"band_gap_eV": 2.24, "gap_type": null, "least_direct_gap_eV": null, "sizes_of_the_largest_moments_within_atomic_spheres_μB": {"Cu": 0.72}}, "ground_state": {"method": "r²SCAN", "program": "dft", "energy_above_hull_meV_per_atom": 32, "band_gap_eV": 1.1, "magnetic_order": "antiferromagnetic"}, "notes_on_the_results": {"notes": ["Whether the gap is direct is left open, since the calculated cell, of 32 atoms, is nearly 4 copies of a smaller one, whose bands it folds together."]}, "run_times": {"this_property": ["HSE06 single point with band energies (32 atoms, 24 k-points, bands at 4 k-points, spin-polarised): 3.6 min on 16 vCPUs (Intel Xeon)."]}}